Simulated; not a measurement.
{"formula": "C5H9BCl3CuNO3", "space_group": "Cc", "property": "effective masses", "method": {"name": "r²SCAN+rVV10 without spin–orbit coupling or phonons, as the bare bands' conductivity masses, averaged over each edge's carriers at 300 K", "program": "The DFT code and BoltzTraP2 26.3.1"}, "notes": ["A carrier's mass is the harmonic mean over directions.", "The distance to the next band is the least at one k-point, among the states within 0.1 eV of the edge.", "The moments are held in their order, which a real crystal may have lost at 300 K. Another order, even of nearly the same energy, can halve or double a heavy mass.", "Values are capped at 50 mₑ. A heavier mass is only rough, and the interpolation's noise can make it far too light.", "The remaining notes are on the crystal's structure and ground state.", "r²SCAN binds monovalent Cu in oxides too weakly against divalent Cu and the metal, by about 0.1 eV for each Cu atom in our test against measurement. So it makes Cu₂O unstable against CuO and Cu, though the real one is stable. r²SCAN binds monovalent Cu in halides too weakly against divalent Cu and the metal, by 0.3 to 0.5 eV for each Cu atom in our tests against measurement. So it makes the real CuCl, CuBr and CuI unstable, and halides with less Cu too stable.", "Without a U, the gap in r²SCAN+rVV10 of a compound with moments on an open d shell can be several times too narrow.", "r²SCAN+rVV10 can choose the wrong magnetic order, or give one to a crystal that really has none."], "caution": "Some of these results are doubtful; see the notes after them.", "structure": {"cell": {"a": 13.728, "b": 3.734, "c": 19.885, "beta": 97.37}, "sites": [["N", "4a", -0.0014, 0.0686, 0.0009], ["H", "4a", 0.0275, 0.4242, 0.2314], ["H", "4a", 0.04, 0.1109, 0.0471], ["H", "4a", 0.116, 0.1784, 0.4662], ["H", "4a", 0.1584, 0.3911, 0.8141], ["H", "4a", 0.2739, 0.2725, 0.4227], ["H", "4a", 0.3491, 0.4488, 0.8284], ["H", "4a", 0.3782, 0.1962, 0.536], ["H", "4a", 0.3959, 0.355, 0.7092], ["H", "4a", 0.3945, 0.3642, 0.1504], ["Cu", "4a", 0.2162, 0.4235, 0.6508], ["B", "4a", 0.0409, 0.3326, 0.3314], ["C", "4a", 0.0407, 0.0948, 0.4521], ["C", "4a", 0.3494, 0.3617, 0.4302], ["C", "4a", 0.3921, 0.4801, 0.8778], ["C", "4a", 0.405, 0.319, 0.4925], ["C", "4a", 0.4891, 0.3548, 0.8883], ["O", "4a", 0.1287, 0.4918, 0.3507], ["O", "4a", 0.3614, 0.4257, 0.665], ["O", "4a", 0.4924, 0.1746, 0.7673], ["Cl", "4a", 0.0498, 0.4215, 0.6322], ["Cl", "4a", 0.2216, 0.0547, 0.7425], ["Cl", "4a", 0.2281, 0.1977, 0.0626]], "relaxed_in": "r²SCAN+rVV10", "starting_structure": "a measured one from the Crystallography Open Database"}, "values": {"electron_mass_mₑ": "over 50", "electron_masses_by_direction_mₑ": {"along b": "over 50", "at 7° from the normal to the bc plane": "over 50", "at 7° from c": "over 50"}, "electron_density_of_states_mass_mₑ": 19, "effective_density_of_conduction_states_at_300_K_per_cm3": 2.1e+21, "distance_to_the_next_conduction_band_of_its_spin_eV": 0.0, "hole_mass_mₑ": 3.5, "hole_masses_by_direction_mₑ": {"along b": 1.2, "along a": 48, "normal to the ab plane": "over 50"}, "hole_density_of_states_mass_mₑ": 5.1, "effective_density_of_valence_states_at_300_K_per_cm3": 2.9e+20, "distance_to_the_next_valence_band_of_its_spin_eV": 0.0}, "ground_state": {"method": "r²SCAN+rVV10", "program": "dft", "energy_above_hull_meV_per_atom": 155, "magnetic_order": "antiferromagnetic"}, "notes_on_the_results": {"notes": ["Electrons: 61 mₑ along b, 6100 at 7° from the normal to the bc plane and 9300 at 7° from c, with a harmonic mean of 180. Their density-of-states mass, with all bands and valleys, is 18.9 mₑ. Two bands of one spin meet at the edge, to within 5 meV.", "Holes: 1.19 mₑ along b, 47.8 along a and 4400 normal to the ab plane, with a harmonic mean of 3.49. Their density-of-states mass, with all bands and valleys, is 5.13 mₑ. Two bands of one spin meet at the edge, to within 5 meV.", "The gap of these bands, 1.45 eV, is well under HSE06's, 3.37, but HSE06 can overstate the gaps of such compounds, so either may be the nearer.", "The magnetic cell is twice as large as the crystal's primitive cell. That folds the bands, so the next band can be the same one, brought from another wavevector."], "on_the_method": {"known_error": "We have no test on magnets or on crystals of molecules or on bands as narrow as its electrons' and holes', whose masses depend strongly on the functional, and whose real carriers often hop as small polarons."}}, "run_times": {"this_property": ["r²SCAN+rVV10 single point with band energies, 8 runs (92 atoms, 45 k-points, spin-polarised): from 1.9 min (bands at 31 k-points) to 8.7 min (bands at 127 k-points) on 16 vCPUs, summing to 40 min.", "BoltzTraP2, band interpolation and Boltzmann transport (92 atoms, 16 bands, 334 irreducible k-points): 4 s on 4 vCPUs (Intel Xeon).", "Together these used 11 vCPU-hours."]}}